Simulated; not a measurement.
{"reaction": "[Zn(NCO)2]2 → 2 Zn(NCO)2", "what": "Splitting the dimer of bis(isocyanato)zinc, in the gas", "ligands": {"NCO": "isocyanato"}, "about": "Each species is calculated as one uncharged molecule in vacuum, in its lowest form found, whatever its form in a real solid, liquid or vapour. Molecules are chosen to fill series, and some have never been made.", "series": ["Splitting the dimer of ZnZ2, in the gas"], "method": {"program": "The DFT code, in Gaussian basis sets, with all electrons and scalar relativity (X2C).", "structures": "Shapes, conformers and spins were searched with the learned potential OrbMol-v2. The lowest few of each spin were then relaxed in PBE0-D3(BJ), which also gave the harmonic vibrations. That used x2c-TZVPPall on C and H, and the energies' basis on other atoms.", "energies": "Single points on those structures, each with a search for lower electronic states, in x2c-TZVPPall (quadruple zeta from K on) with added diffuse functions, and with no counterpoise correction. Open shells are unrestricted, and so is a singlet where that lowers it. Each species has the spin that is lowest in ωB97M-V, which is the main method. ωB97M(2) is a double hybrid.", "CCSD(T)": "On restricted Hartree–Fock orbitals, in x2c-TZVPPall, plus MP2's change on going to x2c-QZVPPall with added diffuse functions. Hf to Hg instead have cc-pwCVTZ-PP and cc-pwCVQZ-PP, with core potentials. The valence is correlated, with any shells just under it, and the rest is frozen. It isn't extrapolated to a complete basis.", "thermal_terms": "An ideal gas at 1 bar, of rigid rotors with PBE0-D3(BJ)'s unscaled harmonic vibrations. The entropy of modes under about 100 cm⁻¹ is damped by Grimme's formula. Only one conformer counts, so entropies and free energies of floppy molecules are rough. All the methods share these terms, and the spin–orbit shift.", "charges_and_bond_orders": "Intrinsic charges and spin populations come from the DFT code's own form of intrinsic atomic orbitals, and bond orders are Wiberg–Mayer indices in similar orbitals.", "spin_orbit_coupling": "Only degenerate radicals' first-order lowering is counted, from their PBE0 orbitals, or for a free atom from the DFT code's built-in PBE atom."}, "check_against_measurements": "This reaction counts as unchecked, as the check had too few cases like it. On 20 measured enthalpies of splitting dimers (halides of Li, Na, K, Al, Ga, In, Sn and Fe, and Al2Me6), ωB97M-V is off by a mean of 5 kJ/mol (3.1%), and passes the marks that were set beforehand.", "check_of_the_search": "Of 139 random reactions that were searched again, with 2.5 times the effort and other random starts, 0 of 263 species and 2 of 32 saddles came out over 4 kJ/mol lower. The largest fall in a barrier was 41 kJ/mol (13%). The reaction enthalpies moved by a mean of 0.1 kJ/mol (0.04%). That leaves out 1 whose repeat hadn't ended.", "products_less_reactants": {"enthalpy_at_298_K_kJ_per_mol": {"ωB97M-V": 112.7, "PBE0-D3(BJ)": 112.2, "r²SCAN-D4": 118.1, "ωB97M(2)": 119.8, "CCSD(T)": 123.6}, "agreement": "The 5 values agree on its sign. They span 11 kJ/mol, or 10% of ωB97M-V's.", "its_parts_kJ_per_mol": {"ωB97M-V electronic energy": 116.9, "spin–orbit shift": 0.0, "PBE0-D3(BJ) zero-point energy": -3.3, "heating to 298 K": -1.0}, "PBE0-D3(BJ)_entropy_at_298_K_J_per_mol_K": 175, "ωB97M-V_Gibbs_energy_at_1_bar_kJ_per_mol": {"298 K": 60, "500 K": 23, "700 K": -15}, "D3(BJ)_dispersion's_part_of_PBE0's_value_kJ_per_mol": 13.6}, "ceilings_on_the_rate": {"method": "A rough ceiling, as no path was searched: the equilibrium constant, times the rate at which the two products would rejoin if every collision of hard spheres 5 Å across did so, and at most kT/h. A barrier to rejoining, a change of spin or the need to line up makes the real rate lower, perhaps by powers of ten. It's the forward rate alone, in the high-pressure limit, so a small molecule at a reactor's pressure can be far slower, and a surface far faster. The rates aren't checked against measurements, and an error of 10 kJ/mol changes one 8-fold at 300 °C. The methods share their entropies, whose error can be tenfold too, and isn't in the spread.", "200 °C": {"log10_of_the_rate_per_s": {"ωB97M-V": 6.3, "PBE0-D3(BJ)": 6.3, "r²SCAN-D4": 5.7, "ωB97M(2)": 5.5, "CCSD(T)": 5.1}, "spread_across_methods_in_powers_of_ten": 1.3, "in_ωB97M-V": {"set_by": "the products' parting", "ΔH_kJ_per_mol": 110, "log10_of_the_prefactor_of_exp(−ΔH/RT)_per_s": 18.4}}, "300 °C": {"log10_of_the_rate_per_s": {"ωB97M-V": 8.5, "PBE0-D3(BJ)": 8.5, "r²SCAN-D4": 8.0, "ωB97M(2)": 7.8, "CCSD(T)": 7.5}, "spread_across_methods_in_powers_of_ten": 1.0, "in_ωB97M-V": {"set_by": "the products' parting", "ΔH_kJ_per_mol": 108, "log10_of_the_prefactor_of_exp(−ΔH/RT)_per_s": 18.4}}, "400 °C": {"log10_of_the_rate_per_s": {"ωB97M-V": 10.0, "PBE0-D3(BJ)": 10.1, "r²SCAN-D4": 9.6, "ωB97M(2)": 9.5, "CCSD(T)": 9.2}, "spread_across_methods_in_powers_of_ten": 0.9, "in_ωB97M-V": {"set_by": "the products' parting", "ΔH_kJ_per_mol": 107, "log10_of_the_prefactor_of_exp(−ΔH/RT)_per_s": 18.3}}}, "species": [{"species": "[Zn(NCO)2]2", "name": "bis(isocyanato)zinc dimer", "formula": "C4N4O4Zn2", "spin": "singlet", "starts_relaxed": {"by the learned potential": 56, "by DFT, until clearly higher": 5}, "in_PBE0-D3(BJ)": {"bonds_to_the_centre": [{"ligand": "NCO", "count": 2, "binds": "bridging", "distances_Å": {"Zn–N": [1.977, 1.983]}, "sum_of_those_bonds'_orders": 0.42, "ligand's_intrinsic_charge_e": -0.75}, {"ligand": "NCO", "count": 2, "distances_Å": {"Zn–N": 1.802}, "bond_order": 0.42, "relaxed_force_constant_N_per_m": 297, "ligand's_intrinsic_charge_e": -0.75}], "angles_degrees": {"N–Zn–N": [86, 134, 140]}, "distance_between_the_centres_Å": 2.891, "bond_order_between_the_centres": 0.0, "centre's_charge_e": {"intrinsic": 1.49, "Bader": 1.28}, "dipole_moment_D": 0.01, "highest_filled_level_eV": -8.44, "orbital_gap_eV": 6.74, "zero_point_energy_kJ_per_mol": 143.4, "entropy_at_298_K_J_per_mol_K": 556, "strongest_harmonic_infrared_bands_[cm⁻¹,km/mol]": [[292, 119], [494, 189], [732, 112], [2321, 2710], [2356, 3530]], "atoms_Å": "Zn 0.000 0.000 0.000; O 1.863 0.848 -3.432; C 0.997 0.584 -2.712; N 0.086 0.307 -1.957; O 1.777 -0.235 3.610; C 1.473 -0.112 2.487; N 1.221 0.028 1.325; Zn -1.848 -0.009 -2.224; O -3.711 -0.855 1.209; C -2.845 -0.592 0.489; N -1.934 -0.315 -0.267; O -3.618 0.201 -5.838; C -3.317 0.089 -4.713; N -3.070 -0.038 -3.548"}}, {"species": "Zn(NCO)2", "name": "bis(isocyanato)zinc", "formula": "C2N2O2Zn", "spin": "singlet", "starts_relaxed": {"by the learned potential": 32, "by DFT, until clearly higher": 3}, "in_PBE0-D3(BJ)": {"bonds_to_the_centre": [{"ligand": "NCO", "count": 2, "distances_Å": {"Zn–N": 1.768}, "bond_order": 0.43, "relaxed_force_constant_N_per_m": 339, "ligand's_intrinsic_charge_e": -0.73}], "angles_degrees": {"N–Zn–N": [175]}, "centre's_charge_e": {"intrinsic": 1.46, "Bader": 1.26}, "dipole_moment_D": 0.61, "highest_filled_level_eV": -8.57, "orbital_gap_eV": 7.11, "zero_point_energy_kJ_per_mol": 70.1, "entropy_at_298_K_J_per_mol_K": 365, "strongest_harmonic_infrared_bands_[cm⁻¹,km/mol]": [[573, 77], [636, 36], [653, 36], [2362, 2991], [2393, 255]], "atoms_Å": "Zn 0.000 0.000 0.000; O 0.613 -0.412 -3.952; C 0.576 -0.148 -2.816; N 0.582 0.165 -1.661; O -1.765 -0.907 3.497; C -1.149 -0.507 2.590; N -0.489 -0.059 1.698"}}], "notes_on_the_results": {"remarks": ["The dimer is bridged by 2 NCO."]}, "run_times": ["search over shapes, conformers and spins, with the learned potential OrbMol-v2, 2 runs (7 to 14 atoms): 31 to 162 s each on 4 vCPUs (AMD EPYC).", "PBE0-D3(BJ) relaxations and vibrations, in the DFT code (14 atoms): 1,218 s on 8 vCPUs (AMD EPYC).", "single points in four functionals, with PBE0's charges and bond orders, in the DFT code (14 atoms): 204 s on 8 vCPUs (AMD EPYC).", "PBE0-D3(BJ) relaxations and vibrations, in the DFT code (7 atoms): 464 s on 4 vCPUs (AMD EPYC).", "single points in four functionals, with PBE0's charges and bond orders, in the DFT code (7 atoms): 83 s on 4 vCPUs (AMD EPYC).", "CCSD(T) in a triple-zeta basis, and MP2 in a quadruple-zeta one, in the DFT code (14 atoms): 43 s on one H200.", "CCSD(T) in a triple-zeta basis, and MP2 in a quadruple-zeta one, in the DFT code (7 atoms): 80 s on 8 vCPUs (AMD EPYC)."]}